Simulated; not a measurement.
{"material": "amorphous Ge₄₃Si₁₇Se₄₀", "family": "infrared chalcogenide glasses", "design": {"base": "Ge", "second": "Si", "second_percent": 17, "third": "Se", "third_percent": 40, "fourth": null, "fourth_percent": 0}, "nominal_atomic_percent": {"Ge": 43.0, "Se": 40.0, "Si": 17.0}, "method": "One cell of this glass, which learned potentials quenched from the melt and DFT then relaxed. One cell's values scatter about the glass's. The melts were cooled under a load, which was chosen to bring six trial glasses near their measured densities. So fast a quench leaves more disorder than a real glass has, and the composition may really crystallise or unmix. VASP then calculated the cells in r²SCAN+rVV10 at one k-point, without spin. A cell counts as relaxed if no force is over 0.15 eV/Å. A learned potential proposes how the ions follow a strain or a field, and directions in which it slides are pinned. That can leave one cell's modulus a fifth too high. The moduli are Voigt's averages, an upper bound. Neighbours are counted within 0.4 Å of the sum of their covalent radii but not across four-membered rings, and their means are over the atoms. The mean bond length averages each kind of bond's median. The formation energy is from the elements' crystals and molecules, whose runs had their own cutoff and k-meshes, with no correction. The electrons' responses are plain r²SCAN's. The spectrum is of independent electrons on a finer mesh, with the empty bands raised by HSE06's shift. Tauc's line is fitted where α is 100,000 to 400,000 per cm. The index is at 1550 nm, from that spectrum alone. The index leaves out the defects' absorption, below the Tauc gap or under 0.25 eV in r²SCAN. A nearly gapless cell's index can be a fifth from the others'.", "check_against_measurements": {"summary": "Against measurements on chalcogenide films and glasses, this method's mean error, and its root-mean-square error in a change, were: density 3% low and 4% (32 cases, and 1 with no value); Young's modulus 14% low and 20% (32 cases); index 7% high and 11% (18 cases); dielectric constant κ 4% high and 24% (8 cases, and 2 with no value); Tauc gap 22% low and 29% (27 cases). Over amorphous materials of all sorts, they were 1% high and 2% for 50 bond lengths, and 1% high and 13% for 53 coordination numbers. Between like materials the Tauc gap did no better than predicting no change. There were too few cases to judge dielectric constant κ. No formation energy or thermal conductivity was compared.", "properties": {"density": {"bar": "met", "least_change_taken_as_resolved": "10%"}, "Young's modulus": {"bar": "missed, with an error in a change of 20%, against a bar of 13% and 44% for predicting no change", "least_change_taken_as_resolved": "22%"}, "refractive index": {"bar": "missed, with an error in a change of 11%, against a bar of 3.5% and 22% for predicting no change", "least_change_taken_as_resolved": "13%"}, "mean bond length": {"bar": "missed, with an error in a change of 2.7% among films, against a bar of 2% and 22% for predicting no change", "least_change_taken_as_resolved": "4%"}, "mean coordination number": {"bar": "missed, with an error in a change of 13% (15% among films), against a bar of 10% and 69% for predicting no change", "least_change_taken_as_resolved": "17%"}}, "failed": {"Tauc gap, between like materials": "an error in a change of 29%, against a bar of 9% and 24% for predicting no change"}}, "atoms_in_the_cell": {"Ge": 43, "Se": 40, "Si": 17}, "density_g_per_cm3": 4.384, "youngs_modulus_gpa": 43.016, "mean_coordination": 3.16, "mean_bond_length_angstrom": 2.438, "formation_energy_ev_per_atom": -0.078, "bulk_modulus_gpa": 29.205, "shear_modulus_gpa": 17.144, "failures": [], "structure_from_the_learned_potential": {"cubic_cell_side_angstrom": 13.722, "positions_angstrom": {"Ge": [[7.318, 5.302, 6.922], [11.328, 4.487, 0.152], [12.483, 3.058, 3.767], [0.411, 12.197, 5.002], [0.063, 8.715, 9.612], [11.121, 0.824, 3.745], [2.436, 0.553, 2.726], [4.715, 10.819, 0.611], [8.877, 4.654, 3.41], [1.119, 9.194, 7.303], [8.698, 7.228, 7.943], [5.189, 8.979, 6.626], [1.135, 2.602, 2.929], [7.177, 1.83, 8.307], [5.67, 5.503, 5.064], [11.59, 7.626, 2.937], [0.554, 13.5, 12.189], [4.305, 0.934, 1.22], [2.237, 13.009, 6.398], [5.957, 3.436, 12.757], [2.175, 10.924, 1.384], [3.827, 6.603, 2.333], [7.578, 1.774, 5.852], [9.724, 12.189, 9.019], [2.616, 11.103, 7.872], [7.699, 9.908, 12.057], [11.918, 12.851, 2.072], [2.36, 7.694, 5.796], [2.312, 5.338, 9.699], [6.078, 7.12, 1.316], [11.304, 5.037, 2.652], [9.014, 0.796, 9.692], [5.693, 3.027, 1.491], [10.169, 10.989, 1.719], [0.705, 12.555, 2.588], [6.804, 9.371, 0.769], [8.496, 0.597, 3.861], [12.163, 0.135, 13.539], [11.298, 2.262, 12.582], [3.789, 0.052, 4.719], [9.109, 11.622, 13.304], [7.18, 6.599, 3.457], [7.994, 10.376, 2.755]], "Se": [[8.996, 3.767, 5.748], [4.992, 10.624, 8.565], [1.645, 12.102, 9.803], [5.071, 2.087, 5.27], [6.541, 4.016, 8.821], [2.263, 8.474, 10.792], [9.946, 8.907, 11.38], [2.719, 4.382, 7.452], [9.205, 5.893, 13.609], [1.612, 1.305, 7.458], [0.442, 3.045, 0.614], [11.114, 10.334, 5.694], [11.152, 8.922, 0.987], [8.131, 2.511, 2.267], [10.653, 6.717, 6.48], [6.862, 6.821, 11.277], [8.179, 12.523, 6.949], [7.544, 12.445, 10.373], [3.429, 8.756, 3.767], [2.024, 7.135, 0.768], [7.645, 9.13, 6.527], [12.689, 6.116, 12.658], [7.678, 13.594, 0.011], [0.816, 11.096, 13.053], [0.513, 6.504, 4.907], [1.349, 2.95, 10.704], [3.706, 4.566, 13.236], [3.192, 0.854, 12.763], [2.582, 4.328, 3.672], [5.103, 0.573, 8.412], [12.16, 13.595, 5.873], [13.652, 6.181, 8.996], [11.994, 1.559, 9.044], [5.053, 7.135, 8.288], [4.462, 11.32, 11.985], [9.107, 2.268, 11.594], [12.714, 3.653, 6.086], [5.296, 11.938, 4.794], [10.952, 12.447, 11.982], [10.056, 5.383, 9.952]], "Si": [[6.906, 12.469, 3.24], [6.84, 5.646, 13.286], [3.92, 6.1, 6.619], [13.648, 8.385, 3.762], [6.429, 12.479, 8.373], [8.178, 8.607, 4.35], [12.26, 5.286, 10.588], [4.813, 3.761, 3.65], [2.215, 2.922, 12.904], [2.391, 10.626, 11.389], [10.394, 8.288, 4.889], [13.39, 9.985, 5.5], [9.13, 6.852, 11.456], [12.703, 2.998, 10.713], [1.628, 8.783, 2.238], [13.144, 1.664, 7.043], [5.868, 12.852, 1.205]]}}, "structure_relaxed_by_dft": {"cubic_cell_side_angstrom": 13.681, "positions_angstrom": {"Ge": [[7.366, 5.273, 6.942], [11.229, 4.596, 0.217], [12.454, 2.776, 3.732], [0.091, 12.447, 4.872], [0.018, 8.778, 9.445], [11.392, 0.431, 4.107], [2.413, 0.599, 2.655], [4.67, 10.852, 0.599], [8.83, 4.651, 3.398], [1.079, 9.252, 7.137], [8.696, 7.245, 7.902], [5.133, 9.001, 6.64], [1.211, 2.729, 2.913], [7.23, 1.814, 8.266], [5.67, 5.484, 5.148], [11.611, 7.522, 2.885], [0.644, 13.466, 12.181], [4.353, 1.016, 1.247], [2.011, 13.036, 6.286], [6.177, 3.344, 12.751], [2.201, 10.758, 1.378], [3.774, 5.578, 1.212], [7.643, 1.662, 5.784], [10.009, 12.293, 8.805], [2.535, 11.172, 7.778], [7.681, 9.992, 11.896], [11.93, 12.823, 2.022], [2.357, 7.652, 5.757], [2.263, 5.403, 9.661], [5.894, 7.028, 1.266], [11.317, 4.956, 2.711], [8.886, 0.652, 9.835], [5.619, 3.164, 1.581], [10.193, 10.931, 1.702], [0.779, 12.421, 2.535], [6.674, 9.338, 0.683], [8.618, 0.512, 3.712], [12.168, 0.187, 13.498], [11.301, 2.389, 12.67], [3.693, 0.098, 4.723], [9.179, 11.549, 13.221], [7.037, 6.547, 3.414], [7.91, 10.346, 2.672]], "Se": [[8.974, 3.768, 5.728], [4.892, 10.659, 8.566], [1.522, 12.112, 9.755], [5.08, 2.067, 5.438], [6.617, 4.002, 8.848], [2.251, 8.497, 10.588], [9.947, 8.939, 11.201], [2.752, 4.323, 7.484], [9.215, 6.103, 13.626], [1.461, 1.214, 7.636], [0.725, 3.35, 0.561], [11.064, 10.279, 5.42], [11.253, 8.902, 0.964], [8.077, 2.582, 2.21], [10.657, 6.715, 6.462], [6.828, 6.839, 11.248], [8.09, 12.441, 7.045], [7.222, 12.636, 10.611], [3.506, 8.536, 3.781], [1.874, 6.983, 0.627], [7.614, 9.114, 6.433], [12.607, 6.247, 12.696], [7.811, 13.548, 0.151], [0.789, 11.023, 13.011], [0.431, 6.462, 4.99], [1.326, 3.011, 10.609], [3.967, 4.622, 12.373], [3.275, 0.895, 12.67], [2.698, 4.422, 3.798], [5.068, 0.67, 8.369], [11.812, 13.045, 7.104], [13.533, 6.236, 8.93], [11.813, 1.776, 9.321], [4.994, 7.177, 8.359], [4.377, 11.292, 11.914], [9.094, 2.28, 11.672], [12.569, 3.299, 6.097], [5.094, 11.847, 4.693], [10.975, 12.51, 11.892], [9.992, 5.359, 9.972]], "Si": [[6.834, 12.445, 3.294], [6.921, 5.626, 13.248], [3.907, 6.098, 6.69], [13.675, 8.296, 3.696], [6.354, 12.503, 8.507], [8.12, 8.552, 4.253], [12.195, 5.443, 10.616], [4.866, 3.671, 3.816], [2.36, 2.988, 12.713], [2.307, 10.603, 11.294], [10.343, 8.196, 4.787], [13.391, 10.086, 5.256], [9.101, 6.922, 11.401], [12.683, 3.201, 10.836], [1.811, 8.546, 2.253], [12.879, 1.377, 7.336], [5.897, 12.854, 1.222]]}}, "run_times": ["melt and quench on a learned NEP in LAMMPS, and an anneal on PET-MAD-S 1.6, 6 runs (100 atoms): 981 to 1,047 s each on 4 vCPUs (AMD EPYC).", "r²SCAN+rVV10 relaxation in VASP, 6 runs (100 atoms): 324 to 1,221 s each on 16 vCPUs (AMD EPYC, Intel Xeon).", "r²SCAN response to a field in VASP, 4 runs (100 atoms): 2,103 to 3,889 s each on 16 vCPUs (AMD EPYC).", "r²SCAN+rVV10 force constants in VASP, 4 runs (100 atoms): 490 to 509 s each on 16 vCPUs (AMD EPYC).", "r²SCAN+rVV10 elastic constants in VASP, 6 runs (100 atoms): 585 to 813 s each on 16 vCPUs (AMD EPYC, Intel Xeon).", "HSE06 levels in VASP, 4 runs (100 atoms): 112 to 203 s each on 16 vCPUs (AMD EPYC).", "r²SCAN optical spectrum in VASP, 4 runs (100 atoms): 280 to 716 s each on 16 vCPUs (AMD EPYC, Intel Xeon)."]}